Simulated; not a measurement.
{"formula": "LiPrGe", "space_group": "P-62m", "property": "plasma frequency and Fermi velocity", "method": {"name": "r²SCAN", "program": "Our DFT code and BoltzTraP2 26.3.1", "known_error": "In our tests on 28 metals, its plasma frequencies missed the measured ones by 13% in the median and were mostly too high, most of all in the magnets Fe and FeSn, at 1.7 and 2.6 times the measured."}, "notes": ["BoltzTraP2 interpolated the bands from 10449 irreducible k-points. The sums over the Fermi surface are at 300 K, without spin–orbit coupling. The plasma frequency is Drude's, unscreened. All electrons are taken to have one mean free path λ, which isn't calculated. Correlations that make electrons heavier are left out.", "The remaining notes are on the crystal's structure and ground state.", "Pr is calculated as trivalent, with its 4f electrons held in the core, so their moment and levels are left out. Its PAW file is pslibrary's, regenerated with an added f projector that was set by agreement with VASP."], "caution": "Some of these results are doubtful; see the notes after them.", "values": {"plasma_frequency_eV": 0.53, "rms_fermi_velocity_1e5_m_per_s": 4.11, "resistivity_times_mean_free_path_1e-16_ohm_m2": 843, "lowest_plasma_frequency_eV": 0.34, "highest_plasma_frequency_eV": 0.78, "resistivity_times_mean_free_path_along_best_axis_1e-16_ohm_m2": 445, "resistivity_times_mean_free_path_along_worst_axis_1e-16_ohm_m2": null}, "structure": {"cell": {"a": 7.377, "c": 4.382}, "sites": [["Li", "3f", 0.2325, 0, 0], ["Pr", "3g", 0.5831, 0, 0.5], ["Ge", "1b", 0, 0, 0.5], ["Ge", "2c", "1/3", "2/3", 0]], "relaxed_in": "r²SCAN", "starting_structure": "a calculated one from the Materials Project"}, "ground_state": {"method": "r²SCAN", "program": "our DFT code", "energy_above_hull_meV_per_atom": 0, "magnetic_order_without_4f_moments": "none"}, "notes_on_the_results": {"notes": ["The plasma frequency is 0.34 eV in the ab plane and 0.78 along c, with a root mean square of 0.53. On their own k-mesh, these sums have 0.014 states per eV and atom at the Fermi level.", "The resistivity times λ is 1500 × 10⁻¹⁶ Ω m² in the ab plane and 445 along c, with a harmonic mean of 843. A product of over 999 isn't given as a value, since it is only rough, and the k-mesh's noise can make it far too low.", "In this method it has few carriers, whose number rests on a slight overlap of the bands, so these figures are only rough.", "The remaining notes are on the crystal's structure and ground state.", "The ground state's bands, in r²SCAN, touch or overlap only slightly, and that functional can close a real gap."]}, "run_times": {"this_property": ["Our DFT code, r²SCAN single point with band energies, 2 runs (9 atoms, 243 k-points): 19 s (bands at 48 k-points) and 23 s (bands at 96 k-points) on 4 vCPUs (AMD EPYC).", "Our DFT code, r²SCAN single point with band energies, 15 runs (9 atoms, 243 k-points): from 11 s (bands at 231 k-points) to 2.1 min (bands at 2,612 k-points) on 16 vCPUs (AMD EPYC), summing to 9.8 min.", "BoltzTraP2, band interpolation and Boltzmann transport, 5 runs (9 atoms): from 2 s (5 bands, 48 irreducible k-points) to 16 s (5 bands, 1,430 irreducible k-points) on 4 vCPUs (AMD EPYC), summing to 32 s.", "BoltzTraP2, band interpolation and Boltzmann transport, 2 runs (9 atoms, 6 bands): 97 s (3,937 irreducible k-points) and 11 min (10,449 irreducible k-points) on 32 vCPUs (AMD EPYC).", "Together these used 9.6 vCPU-hours."]}}